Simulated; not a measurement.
{"formula": "Ca2MgAl", "space_group": "P4/mmm", "property": "electric field gradients and quadrupole couplings", "method": {"name": "r²SCAN", "program": "dft", "known_error": "In our tests on 74 crystals, 83 quadrupole couplings of various elements lay typically 10% from the measured ones, and within 25% four times in five, though small ones can be far off."}, "notes": ["The gradients are for atoms at rest. Vzz is the tensor's principal value of largest size. A coupling is the size of eQVzz/h, for the isotope's tabulated quadrupole moment Q (Stone, IAEA, INDC(NDS)-0833, 2021)."], "caution": "Some of these results are doubtful; see the notes after them.", "structure": {"cell": {"a": 3.8, "c": 7.817}, "sites": [["Ca", "2g", 0, 0, 0.2691], ["Mg", "1c", 0.5, 0.5, 0], ["Al", "1d", 0.5, 0.5, 0.5]], "relaxed_in": "r²SCAN", "starting_structure": "a calculated one from the Alexandria database"}, "values": {"sites": {"Ca": {"Vzz_1e21_V_per_m2": 0.01}, "Mg": {"Vzz_1e21_V_per_m2": 0.32, "asymmetry": 0.0, "isotope": "25Mg", "quadrupole_coupling_size_MHz": 1.52, "highest_NQR_line_MHz": 0.457}, "Al": {"Vzz_1e21_V_per_m2": -0.79, "asymmetry": 0.0, "Vzz_axis": "along c", "isotope": "27Al", "quadrupole_coupling_size_MHz": 2.8, "highest_NQR_line_MHz": 0.841}}}, "ground_state": {"method": "r²SCAN", "program": "dft", "energy_above_hull_meV_per_atom": 51, "magnetic_order": "none"}, "notes_on_the_results": {"notes": ["At Al, a coarser mesh of k-points changes the gradient by 10%.", "By Löwdin's projections, Al's p orbital along the axis of Vzz holds 1.02 electrons, and the two across it 0.80 each on average. These counts move charge from anions to cations, so they compare only between sites with like neighbours, and to about 0.03 electron. In our tests such counts followed large changes of a gradient, but not always those of about 10%.", "At Ca and Mg, a coarser mesh of k-points may change the gradient by up to a quarter, or by 0.04 × 10²¹ V/m² where it is small.", "At Ca the asymmetry comes out as 0.00, and 43Ca's coupling and highest NQR line as 0.0076 and 0.0016 MHz. Only Vzz is given as a value, and it shows only that the gradient is near zero, since in a metal so small a one may be mostly the k-mesh's noise.", "The remaining notes are on the crystal's structure and ground state.", "Another structure of this formula, one built by analogy with a form of Ca₂MgIn, in space group Fm-3m, lies 15 meV per atom below the crystal."]}, "run_times": {"this_property": ["r²SCAN single point with electric field gradients (4 atoms, 8,820 k-points): 12 s on 16 vCPUs (AMD EPYC).", "r²SCAN single point with electric field gradients (4 atoms, 3,388 k-points): 16 s on 4 vCPUs (AMD EPYC).", "r²SCAN single point (4 atoms, 1,960 k-points): 15 s on 4 vCPUs (AMD EPYC).", "Together these used 5.3 vCPU-minutes."]}}